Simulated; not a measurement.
{"formula": "CdInBr3", "space_group": "Pnma", "property": "Bader charges", "method": {"name": "r²SCAN+rVV10, with Bader's analysis of the density", "program": "our DFT code", "known_error": "In our tests on over 100 crystals, our DFT code's and VASP's mean charges of an element differed by 0.01 e in the median, and by about 0.3 e at most, in perchlorates, where our DFT code's match a calculation with all the electrons."}, "notes": ["Sites are numbered by element in the order of the structure's list, and are given only where an element's atoms differ by 0.05 e or more.", "A Bader charge is not an oxidation state: in a salt it's usually smaller, and in an alloy it also counts how the atoms share the space.", "Our own script averages the atoms' charges, and gives any maximum of the density on a bond between two like atoms of a non-metal or metalloid to those atoms.", "The remaining notes are on the crystal's structure and ground state.", "The gap of a halide in r²SCAN+rVV10 is typically 25 to 35% too narrow, by our tests."], "structure": {"cell": {"a": 9.42, "b": 4.086, "c": 15.302}, "sites": [["Cd", "4c", 0.167, 0.25, 0.0558], ["In", "4c", 0.4547, 0.25, 0.8236], ["Br", "4c", 0.0237, 0.25, 0.8941], ["Br", "4c", 0.1639, 0.25, 0.4932], ["Br", "4c", 0.2893, 0.25, 0.2148]], "relaxed_in": "r²SCAN+rVV10", "starting_structure": "a calculated one from the Materials Project"}, "values": {"mean_charges_e": {"Cd": 1.08, "In": 0.75, "Br": -0.61}, "charges_of_unlike_sites_e": {"Br1": -0.58, "Br2": -0.61, "Br3": -0.64}, "mean_basin_volumes_Å3": {"Cd": 17.0, "In": 29.3, "Br": 33.6}}, "ground_state": {"method": "r²SCAN+rVV10", "program": "our DFT code", "energy_above_hull_meV_per_atom": 0, "magnetic_order": "none"}, "run_times": {"this_property": ["Our DFT code, r²SCAN+rVV10 single point with Bader charges (20 atoms, 72 k-points): 20 s on 16 vCPUs (AMD EPYC)."]}}